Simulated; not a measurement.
{"formula": "In2S3", "space_group": "P-3m1", "property": "refractive index and optical absorption", "method": {"name": "r²SCAN+rVV10 by independent particles, moved to HSE06's gap, without excitons, local fields, phonons or spin–orbit coupling", "program": "dft", "known_error": "In our tests on 54 crystals with direct gaps over 1.2 eV, it missed the refractive index measured below the gap by 3% on average, while Abbe numbers were about a quarter too high, and absorption near the edge was often only half the measured."}, "notes": ["Local fields would lower the index and the absorption most for light polarised perpendicular to its layers. In our tests on four layered semiconductors, that index less the one within the layers was 0.2 to 0.6 too high, so a large birefringence may be half the real one, and a small one many times too small or of the wrong sign.", "The onsets share the error of HSE06's gap. In our tests on 150 semiconductors to which it gave 1 to 4 eV, HSE06 missed the measured gap by 0.3 eV on average, and was up to about 1 eV too narrow in ionic ones.", "Coordinates of k are in the reciprocal axes of the conventional cell."], "caution": "Some of these results are doubtful; see the notes after them.", "structure": {"cell": {"a": 3.801, "c": 9.056}, "sites": [["In", "2d", "1/3", "2/3", 0.1964], ["S", "1a", 0, 0, 0], ["S", "2d", "1/3", "2/3", 0.669]], "relaxed_in": "r²SCAN+rVV10", "starting_structure": "a calculated one from the Alexandria database"}, "values": {"refractive_index_at_long_wavelengths": 2.66, "electronic_permittivity": 7.06, "refractive_index_at_589_nm": 2.94, "refractive_index_at_589_nm_by_polarisation": {"across c": 2.93, "along c": 2.95}, "birefringence_at_long_wavelengths": 0.022, "birefringence_at_589_nm": 0.022, "abbe_number": null, "onset_of_direct_absorption_at_1_per_μm_eV": 2.0, "onset_above_band_gap_eV": 0.58, "onset_of_direct_absorption_at_10_per_μm_eV": 3.29, "direct_absorption_at_589_nm_per_μm": 2.4, "efficiency_of_an_ideal_solar_cell_0.5_μm_thick_by_direct_absorption_percent": 14.4}, "measured": ["Measured on In2S3 (β, I41/amd): electronic permittivity 6.5 (300 K, n-type).", "Measured on In2S3 (I41/amd): electronic permittivity 6.5.", "Measured on In2S3 (γ, P-3m1): refractive index 3.06 (300 K, As-doped).", "Measured on In2S3 (γ, P-3m1): refractive index 2.84 (300 K, Sb-doped)."], "ground_state": {"method": "r²SCAN+rVV10", "program": "dft", "energy_above_hull_meV_per_atom": 34, "magnetic_order": "none"}, "notes_on_the_results": {"notes": ["Every transition is moved up by 0.51 eV, which makes the least direct gap 1.96 eV, as in HSE06. The band gap in HSE06 is 1.42 eV, and without phonons nothing is absorbed between the two.", "The transition across r²SCAN+rVV10's least direct gap, at a point near k = (0.44, 0, 0.23), is weak: its Kane energy 2|p|²/m is 0.11 eV, as a mean over polarisations (0.00 across c and 0.32 along c). The first transition at that point whose mean Kane energy is 1 eV or more lies 1.44 eV higher.", "The polarisations' onsets lie close together: their spread, from where one reaches 1 per μm to where all do, is 0.04 eV.", "Up to 9 eV, the mean ε₂, smoothed by 0.1 eV, has peaks of 0.83 at 2.3 eV, 10 at 5.0 eV, 12 at 6.0 eV and 7.6 at 8.3 eV.", "Light of 589 nm lies above the direct gap, so the index there is the real part of a complex one, which we haven't tested and which can change fast with the wavelength. The mean index rises by 0.0667 from 656 to 486 nm, for an Abbe number of 29.1, which doesn't count, since the crystal absorbs at or near those wavelengths.", "Sunlight (AM1.5G) offers 32.0 mA/cm² above the band gap of 1.42 eV, of which a film 500 nm thick on a mirror, with no reflection at its front, absorbs 14.2 by direct transitions. With only the radiative loss of a perfect absorber with that gap, a film's efficiency would be 14.4%. With so indirect a gap a real film also absorbs with a phonon's help, as silicon does, and could be far more efficient.", "The remaining notes are on the crystal's structure and ground state.", "The crystal lies 34 meV per atom above another structure of this formula, a measured one (COD 4000813) in space group I4_1/amd.", "At its size, the gap in r²SCAN+rVV10 is typically 20 to 40% too narrow, by our tests, and can be under half the real one."]}, "run_times": {"this_property": ["HSE06 single point with band energies (5 atoms, 144 k-points, bands at 4 k-points): 13 s on 16 vCPUs (AMD EPYC).", "r²SCAN+rVV10 single point with independent-particle optics (5 atoms, 324 k-points, 44 bands, k·p interpolation between the k-points): 20 s on 4 vCPUs (AMD EPYC).", "r²SCAN+rVV10 single point with independent-particle optics (5 atoms, 324 k-points, 1 k-point for the optics, 8 empty bands): 10 s on 4 vCPUs (AMD EPYC).", "Together these used 5.5 vCPU-minutes."]}}